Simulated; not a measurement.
{"formula": "Ba4FeTaO8", "space_group": "Cmmm", "property": "band gap", "method": {"name": "HSE06, without phonons or spin–orbit coupling, but for the values that name the coupling", "program": "dft", "known_error": "In our tests on 44 magnetic insulators of 3d metals, HSE06 missed the measured gap, mostly an edge of absorption, by 0.7 eV on average, and was usually too wide."}, "notes": ["Whether the gap is direct is judged in the zone of the magnetic cell, which is twice as large as the crystal's primitive cell and folds its bands.", "Excitations within a partly filled d shell can absorb light far below this gap.", "That is with the moments along c, and is only an estimate, since a magnet's band edges may be other states in the two methods.", "The remaining notes are on the crystal's structure and ground state.", "r²SCAN+U can choose the wrong magnetic order, or give one to a crystal that really has none."], "structure": {"cell": {"a": 5.761, "b": 13.352, "c": 5.758}, "sites": [["Ba", "4i", 0, 0.3531, 0], ["Ba", "4j", 0, 0.1445, 0.5], ["Fe", "2a", 0, 0, 0], ["Ta", "2c", 0.5, 0, 0.5], ["O", "4i", 0, 0.1522, 0], ["O", "4j", 0, 0.3489, 0.5], ["O", "8o", 0.2556, 0, 0.2566]], "relaxed_in": "r²SCAN+U (U = 2.5 eV on Fe)", "starting_structure": "a calculated one, made by putting other elements into a structure from the Materials Project or the Crystallography Open Database and relaxing it with the learned potential PET-OMat"}, "values": {"band_gap_eV": 3.18, "gap_type": "indirect", "least_direct_gap_eV": 3.23, "band_gap_with_spin_orbit_eV": 3.18, "sizes_of_the_largest_moments_within_atomic_spheres_μB": {"Fe": 4.04, "O": 0.15}}, "ground_state": {"method": "r²SCAN+U", "program": "dft", "energy_above_hull_meV_per_atom": 0, "band_gap_eV": 2.21, "band_gap_with_spin_orbit_eV": 2.21, "magnetic_order": "antiferromagnetic"}, "notes_on_the_results": {"notes": ["Spin–orbit coupling doesn't change the gap in r²SCAN+U on this structure, and so is taken not to change HSE06's."]}, "run_times": {"this_property": ["HSE06 single point with band energies (28 atoms, 18 k-points, bands at 9 k-points, spin-polarised): 67 s on 16 vCPUs (AMD EPYC)."]}}